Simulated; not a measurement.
{"formula": "Sc2Mg2Cu2AgZn", "space_group": "P-4m2", "property": "orbital make-up of the electronic states", "method": {"name": "r²SCAN, with Löwdin's projections of the states", "program": "our DFT code", "known_error": "In our tests on 61 crystals, our DFT code and VASP agreed within 0.05 eV on a centre and 1 point on a share nine times in ten, but another choice of orbitals often changes a share by 10 to 60% of itself, and typically moves a centre by 0.1 eV, or by 0.3 for an early metal's d and 0.7 for a metal's p."}, "notes": ["Our DFT code projects the states on free atoms' orbitals, made orthogonal by Löwdin's method, and our own script averages over energy, so counts and shares are approximate.", "A shell's centre is the mean energy of the middle 80% of its filled states, over all its element's atoms, and its marks are the means around their 10% and 90% points. Its count includes its share of the bonds, so a formally empty shell has one too.", "In our tests against measurement (in arXiv:1505.05245 and arXiv:2007.11150), r²SCAN put the d states of Zn and Cd 1.6 to 3.2 eV too high.", "Energies are from the Fermi level, and states are counted down to −12 eV, or −17 for Sc 3d and Zn 3d. A shell may have gaps between its marks, so its centre is a mean and needn't be a level. Weight in a distant band can pull a mark far out, and the centre too.", "Densities of states are of both spins, and are converged to about 5%, except beside narrow peaks and in dips. Those at the Fermi level are averaged over about 0.1 eV, so beside a steep edge they take in its tail.", "The rest of the states lies in shells that aren't named, such as most elements' outer s, or in no orbital, as between the atoms. Most metals' empty p shells aren't projected on, so their neighbours' counts and shares take in part of that weight.", "The d shell of Sc is wide enough to take in part of the neighbours' states, so its weight in the filled states and at the Fermi level can be too high."], "structure": {"cell": {"a": 4.584, "c": 6.507}, "sites": [["Sc", "2g", 0, 0.5, 0.256], ["Mg", "2g", 0, 0.5, 0.7482], ["Cu", "1a", 0, 0, 0], ["Cu", "1c", 0.5, 0.5, 0.5], ["Ag", "1b", 0.5, 0.5, 0], ["Zn", "1d", 0, 0, 0.5]], "relaxed_in": "r²SCAN", "starting_structure": "a calculated one from the Open Quantum Materials Database"}, "values": {"filled_shells": {"Sc 3d": {"electrons_per_atom": 2.2, "centre_eV": -1.63, "lower_mark_eV": -4.6, "upper_mark_eV": -0.2}, "Cu 3d": {"electrons_per_atom": 9.8, "centre_eV": -3.05, "lower_mark_eV": -3.5, "upper_mark_eV": -2.6}, "Ag 4d": {"electrons_per_atom": 9.8, "centre_eV": -5.52, "lower_mark_eV": -5.8, "upper_mark_eV": -4.8}, "Zn 3d": {"electrons_per_atom": 10.0, "centre_eV": -7.4, "lower_mark_eV": -7.5, "upper_mark_eV": -7.3}}, "states_at_the_fermi_level_per_eV_per_atom": 0.59, "mean_states_per_eV_per_atom_in_ranges_from_the_fermi_level": {"−1.5 to 0 eV": 0.49, "−0.3 to 0 eV": 0.6, "0 to 0.3 eV": 0.55, "0 to 1.5 eV": 0.4}, "shares_at_the_fermi_level_percent": {"Sc 3d": 57, "Cu 3d": 5, "Ag 4d": 1, "the rest": 37}, "states_at_the_fermi_level_per_eV_per_atom_of_its_element": {"Sc 3d": 1.35, "Cu 3d": 0.11, "Ag 4d": 0.058, "Zn 3d": 0.013}}, "ground_state": {"method": "r²SCAN", "program": "our DFT code", "energy_above_hull_meV_per_atom": 25, "magnetic_order": "none"}, "notes_on_the_results": {"notes": ["Within 1.5 eV of the Fermi level the density of states, per eV and atom and averaged over about 0.1 eV, is highest (0.61) at −0.25 eV. Within 1.5 eV of the Fermi level it is lowest (0.29) at +0.55 eV."]}, "run_times": {"this_property": ["Our DFT code, r²SCAN single point with density of states (8 atoms, 384 k-points, 1,960-point k-mesh for the density of states): 82 s on 4 vCPUs (AMD EPYC)."]}}